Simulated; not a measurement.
{"formula": "Zr4CoAu", "space_group": "P4/mmm", "property": "relaxed structure and formation energy", "method": {"name": "r²SCAN", "program": "dft", "known_error": "On magnetic metals in our tests, it missed measured formation enthalpies by 0.08 eV per atom and volumes by 2% on average. Its competing phases and elements may have used any of our builds. Put on one zero, their energies agreed within 0.13 meV per atom in nine of ten, but about one magnetic run in fifty ended in another state."}, "notes": ["A learned potential took the relaxation's first steps, and DFT finished it. No distortion of lower symmetry was looked for, except any that an order of spins or orbitals brings, so the crystal may be unstable against one.", "The values with spin–orbit coupling rest on a further run, with no atom moved and the spins started along c. All the others leave it out.", "The hull is built from a list of measured and predicted phases of these elements, in the same method. Most of those were relaxed by a learned potential and then loosely by DFT, which in a few left the potential's cell as it was.", "In our tests the cohesive energies of 22 transition metals missed by 0.4 eV per atom on average, and a compound carries its elements' errors in proportion.", "The states at the Fermi level are averaged over about 0.1 eV.", "A label such as Zr1 counts that element's sites, in the structure's order.", "The formation energy is relative to ω-Zr (lower in r²SCAN than its usual form), ferromagnetic fcc Co (lower in r²SCAN than its usual form) and fcc Au.", "Our list of phases has no other structure of this formula, so none was compared.", "r²SCAN puts the magnetic metals Cr, Fe and Co too low in energy beside many of their compounds, so one that has been made can seem unstable, most of all where that element is among its competing phases. In our tests, the formation energies of CoSb, Co₂P, Zr₂Co, HfCo₂, FeGe, FeSi and Cr₃Si lay about 0.1 to 0.2 eV per atom above measured ones, but those of Pt's alloys with Cr or Fe (CrPt₃, FePt, FePt₃ and Fe₃Pt) lay about as far below.", "r²SCAN can give a metal moments that are too large, or that the real one lacks, and can choose the wrong order."], "caution": "Some of these results are doubtful; see the notes after them.", "values": {"formation_energy_eV_per_atom": -0.325, "energy_above_hull_meV_per_atom": 31, "cohesive_energy_eV_per_atom": 5.48, "band_gap_eV": 0.0, "states_at_fermi_level_per_eV_per_atom": 0.49, "unenhanced_sommerfeld_coefficient_mJ_per_K2_per_mol_of_atoms": 1.15, "density_g_per_cm3": 8.64, "volume_Å3_per_atom": 19.89, "magnetic_order": "antiferromagnetic", "kind_of_order_is_decided_in_this_method": false, "net_moment_μB_per_formula_unit": 0.0, "formation_energy_with_spin_orbit_eV_per_atom": -0.334, "band_gap_with_spin_orbit_eV": 0.0, "states_at_fermi_level_with_spin_orbit_per_eV_per_atom": 0.51, "dimensions_of_bonding": 3, "is_polar": false, "nearest_neighbours_Å": {"Zr–Co": 2.8, "Zr–Au": 2.99}, "neighbours": {"Zr1": "4 Au at 2.99 Å and 8 Zr (4 at 3.14 and 4 at 3.24 Å) [cuboctahedron]", "Zr2": "4 Co at 2.80 Å and 9 Zr (4 at 3.14 and 5 at 3.24 Å)", "Co": "8 Zr at 2.80 Å and 4 Co at 3.24 Å", "Au": "8 Zr at 2.99 Å and 4 Au at 3.24 Å [cuboctahedron]"}, "lowest_mixture_of_other_formulas": [{"formula": "Zr3Au", "space_group": "Pm-3n", "share_of_atoms": 0.667, "formation_energy_eV_per_atom": -0.375, "structure_is_from": "the Materials Project"}, {"formula": "ZrCo", "space_group": "Pm-3m", "share_of_atoms": 0.333, "formation_energy_eV_per_atom": -0.318, "structure_is_from": "the Materials Project"}], "energy_above_that_mixture_meV_per_atom": 31}, "structure": {"cell": {"a": 3.235, "c": 11.4}, "sites": [["Zr", "2g", 0, 0, 0.3311], ["Zr", "2h", 0.5, 0.5, 0.142], ["Co", "1a", 0, 0, 0], ["Au", "1d", 0.5, 0.5, 0.5]], "relaxed_in": "r²SCAN", "before_relaxation": {"source": "a guess, made by putting other elements into a structure that a learned potential had relaxed, and scaling its cell", "space_group": "P4/mmm", "cell": {"a": 3.225, "c": 11.317}, "sites": [["Zr", "2g", 0, 0, 0.3234], ["Zr", "2h", 0.5, 0.5, 0.1381], ["Co", "1a", 0, 0, 0], ["Au", "1d", 0.5, 0.5, 0.5]]}}, "notes_on_the_results": {"notes": ["The magnetic order is undecided, since the lowest states are too close to rank with confidence."]}, "run_times": {"relaxation_and_ground_state": ["The learned potential PET-OMat, first guess at the structure, which DFT may not use (6 atoms): 11 s on 4 vCPUs (Intel Xeon).", "r²SCAN single point, 10 runs: from 10 s (6 atoms, 256 k-points, light settings) to 46 s (12 atoms, 128 k-points, spin-polarised, light settings) on 4 vCPUs (Intel Xeon), summing to 4.2 min.", "r²SCAN single point, 3 runs (spin-polarised): from 19 s (12 atoms, 484 k-points) to 89 s (24 atoms, 64 k-points, light settings) on 16 vCPUs (Intel Xeon), summing to 2.2 min.", "r²SCAN relaxation, 2 runs (spin-polarised): 11 s (6 atoms, 324 k-points, 5 steps) and 53 s (12 atoms, 484 k-points, 4 steps) on 16 vCPUs (Intel Xeon).", "r²SCAN single point with band energies (12 atoms, 484 k-points, bands at 100 k-points, spin-polarised): 18 s on 16 vCPUs (AMD EPYC).", "r²SCAN single point with density of states (12 atoms, 98 k-points, 784-point k-mesh for the density of states, spin-polarised): 22 s on 16 vCPUs (Intel Xeon).", "r²SCAN+SOC single point with density of states (12 atoms, 98 k-points, 784-point k-mesh for the density of states): 39 s on 16 vCPUs (Intel Xeon).", "Together these used 90 vCPU-minutes."]}}